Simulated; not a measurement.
{"formula": "AgSb2F12", "space_group": "P-1", "property": "band gap and magnetic moments under pressure", "method": {"name": "r²SCAN+rVV10, from cells of slightly less and more volume with the shape and atoms relaxed, at 0 K", "program": "dft", "known_error": "In our tests of r²SCAN on nine mostly stiff crystals without moments, the gap's dE/d ln V was on average 1.0 eV from the measured one and its dE/dP 7 meV per GPa, though a soft crystal's error per GPa can be many times that, and those tests say nothing of a magnet's slopes."}, "notes": ["Its molecules, chains or layers are only weakly bound to one another, so the modulus, and any slope per GPa, is rough.", "The slopes leave out spin–orbit coupling, which can change them.", "The remaining notes are on the crystal's structure and ground state.", "Without a U, the gap in r²SCAN+rVV10 of a compound with moments on an open d shell can be several times too narrow.", "r²SCAN+rVV10 can choose the wrong magnetic order, or give one to a crystal that really has none."], "caution": "Some of these results are doubtful; see the notes after them.", "structure": {"cell": {"a": 5.01, "b": 5.343, "c": 8.515, "alpha": 76.81, "beta": 89.74, "gamma": 68.05}, "sites": [["Ag", "1a", 0, 0, 0], ["Sb", "2i", 0.2392, 0.5262, 0.7273], ["F", "2i", 0.1507, 0.2515, 0.2742], ["F", "2i", 0.1736, 0.2762, 0.6274], ["F", "2i", 0.1991, 0.2896, 0.9352], ["F", "2i", 0.3068, 0.7428, 0.8704], ["F", "2i", 0.3091, 0.7527, 0.546], ["F", "2i", 0.3623, 0.6954, 0.2214]], "relaxed_in": "r²SCAN+rVV10", "starting_structure": "a measured one from the Crystallography Open Database"}, "values": {"gap_slope_with_pressure_meV_per_GPa": -29.3, "gap_slope_with_log_volume_eV": 0.68, "least_direct_gap_slope_with_log_volume_eV": 0.61, "log_moment_slope_with_log_volume": -0.03, "hydrostatic_bulk_modulus_GPa": 23.3}, "ground_state": {"method": "r²SCAN+rVV10", "program": "dft", "energy_above_hull_meV_per_atom": 0, "band_gap_eV": 1.14, "band_gap_with_spin_orbit_eV": 1.13, "magnetic_order": "antiferromagnetic", "kind_of_order_is_decided_in_this_method": false}, "notes_on_the_results": {"notes": ["With 2% less and more volume (steps of 0.02 in ln V), and the shape and atoms relaxed, in the same magnetic order, the pressure changes by +0.51 and −0.42 GPa, which is a bulk modulus of 23.3 GPa. Each 1% of volume changes a by 0.51%, b by 0.35% and c by 0.28%, and the angles too.", "The r²SCAN+rVV10 gap changes by −12 meV when squeezed and by +15 meV when stretched, so dE/d ln V is 0.68 eV and dE/dP is −29.3 meV per GPa.", "The least direct gap changes by −11 meV when squeezed and by +14 meV when stretched, so its dE/d ln V is 0.61 eV and its dE/dP is −26.3 meV per GPa.", "The integral of the spin density's size, which is 0.07 μB per atom, changes by +0.06% when squeezed and by −0.06% when stretched, so d ln m/d ln V is −0.03.", "A slope of under 1 eV in the volume is within the method's error, so even its sign is unsure.", "The remaining notes are on the crystal's structure and ground state.", "Its volume ends 7% smaller than in the measured structure from which it began. The calculation leaves out thermal and zero-point expansion.", "The magnetic order is undecided, since the lowest states are too close to rank with confidence.", "The gap depends on the order: in r²SCAN+rVV10 and on the same k-points, another state, with a net moment of 1.0 μB per formula unit, has a gap that is 0.10 eV narrower."]}, "run_times": {"this_property": ["r²SCAN+rVV10 relaxation in a fixed cell, 11 runs (30 atoms, 112 k-points, spin-polarised): from 40 s (2 steps) to 1.8 min (7 steps) on 16 vCPUs, summing to 13 min.", "r²SCAN+rVV10 single point with band energies, 3 runs (30 atoms, 112 k-points, spin-polarised): from 42 s (bands at 49 k-points) to 51 s (bands at 77 k-points) on 16 vCPUs (AMD EPYC), summing to 2.4 min.", "Together these used 4.1 vCPU-hours."]}}